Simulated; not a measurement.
{"formula": "PdIn", "space_group": "P2_13", "property": "relaxed structure and formation energy", "method": {"name": "r²SCAN", "program": "dft", "known_error": "On alloys and other crystals with few anions or none in our tests, it missed measured formation enthalpies by 0.05 eV per atom and volumes by 1.5% on average. Its competing phases and elements may have used any of our builds. Put on one zero, their energies agreed within 0.13 meV per atom in nine of ten, but about one magnetic run in fifty ended in another state."}, "notes": ["A learned potential took the relaxation's first steps, and DFT finished it. No distortion of lower symmetry was looked for, except any that an order of spins or orbitals brings, so the crystal may be unstable against one.", "The hull is built from a list of measured and predicted phases of these elements, in the same method. Most of those were relaxed by a learned potential and then loosely by DFT, which in a few left the potential's cell as it was.", "In our tests the cohesive energies of 22 transition metals missed by 0.4 eV per atom on average, and a compound carries its elements' errors in proportion.", "The states at the Fermi level are averaged over about 0.1 eV.", "The formation energy is relative to fcc Pd (ferromagnetic in r²SCAN, unlike the real metal; the moments lower that metal by about 10 meV per Pd atom) and tetragonal In."], "values": {"formation_energy_eV_per_atom": -0.573, "energy_above_hull_meV_per_atom": 0, "cohesive_energy_eV_per_atom": 3.82, "band_gap_eV": 0.0, "states_at_fermi_level_per_eV_per_atom": 0.32, "unenhanced_sommerfeld_coefficient_mJ_per_K2_per_mol_of_atoms": 0.76, "density_g_per_cm3": 10.28, "volume_Å3_per_atom": 17.87, "magnetic_order": "none", "dimensions_of_bonding": 3, "is_polar": false, "nearest_neighbours_Å": {"Pd–In": 2.75}, "neighbours": {"Pd": "7 In (1 at 2.75, 3 at 2.76 and 3 at 2.86 Å) and 6 Pd at 3.22 Å", "In": "7 Pd (1 at 2.75, 3 at 2.76 and 3 at 2.86 Å) and 6 In at 3.24 Å"}, "lowest_mixture_of_other_formulas": [{"formula": "Pd13In9", "space_group": "P-3m1", "share_of_atoms": 0.524, "formation_energy_eV_per_atom": -0.588, "structure_is_by_analogy": true}, {"formula": "Pd2In3", "space_group": "P-3m1", "share_of_atoms": 0.476, "formation_energy_eV_per_atom": -0.556, "structure_is_from": "the Materials Project"}], "energy_above_that_mixture_meV_per_atom": 0}, "measured": ["Measured on InPd (B2, Pm-3m): band gap 0 eV (a metal, no gap).", "Measured on PdIn (Pm-3m): formation enthalpy -122.8 kJ/mol (powder, 320 K, liquid-tin solution calorimetry).", "Measured on PdIn (Pm-3m): formation enthalpy -122.8 kJ/mol, or -0.6364 eV/atom (powder, 320 K, liquid-tin solution calorimetry)."], "structure": {"cell": {"a": 5.229}, "sites": [["Pd", "4a", 0.1036, 0.1036, 0.1036], ["In", "4a", 0.4074, 0.4074, 0.4074]], "relaxed_in": "r²SCAN", "before_relaxation": {"source": "a calculated one from the Alexandria database", "space_group": "P2_13", "cell": {"a": 5.282}, "sites": [["Pd", "4a", 0.1039, 0.1039, 0.1039], ["In", "4a", 0.4073, 0.4073, 0.4073]]}}, "notes_on_the_results": {"notes": ["Another structure of this formula, one built by analogy in space group C2/m, lies 3 meV per atom above the crystal, which counts as a tie, and its volume is about 4% larger.", "Another structure of this formula, one from the Materials Project in space group Pm-3m, lies 6 meV per atom above the crystal.", "The relaxed crystal is itself among the listed phases, one built by analogy with a form of PdAl.", "No lower state came from starting with parallel spins."]}, "run_times": {"relaxation_and_ground_state": ["The learned potential PET-MAD, first guess at the structure, which DFT may not use (8 atoms): 12 s on 4 vCPUs (AMD EPYC).", "r²SCAN single point, 5 runs (8 atoms): from 8 s (54 k-points, spin-polarised) to 16 s (686 k-points) on 4 vCPUs (AMD EPYC), summing to 58 s.", "r²SCAN relaxation (8 atoms, 250 k-points, 4 steps): 12 s on 4 vCPUs (AMD EPYC).", "r²SCAN single point with band energies (8 atoms, 432 k-points, bands at 100 k-points): 26 s on 4 vCPUs (AMD EPYC).", "Together these used 7.2 vCPU-minutes."]}}